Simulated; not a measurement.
{"formula": "Rh2S3", "space_group": "Pbcn", "property": "Bader charges", "method": {"name": "r²SCAN, with Bader's analysis of the density", "program": "our DFT code", "known_error": "In our tests on over 100 crystals, our DFT code's and VASP's mean charges of an element differed by 0.01 e in the median, and by about 0.3 e at most, in perchlorates, where our DFT code's match a calculation with all the electrons."}, "notes": ["A Bader charge is not an oxidation state: in a salt it's usually smaller, and in an alloy it also counts how the atoms share the space.", "Our own script averages the atoms' charges, and gives any maximum of the density on a bond between two like atoms of a non-metal or metalloid to those atoms."], "caution": "The crystal's structure or ground state is in some doubt; see the notes after the results.", "values": {"mean_charges_e": {"Rh": 0.6, "S": -0.4}, "mean_basin_volumes_Å3": {"Rh": 14.0, "S": 16.9}}, "structure": {"cell": {"a": 8.513, "b": 6.005, "c": 6.163}, "sites": [["Rh", "8d", 0.1064, 0.2487, 0.0327], ["S", "4c", 0, 0.548, 0.25], ["S", "8d", 0.1515, 0.1092, 0.3935]], "relaxed_in": "r²SCAN", "starting_structure": "a measured one from the Crystallography Open Database"}, "ground_state": {"method": "r²SCAN", "program": "our DFT code", "energy_above_hull_meV_per_atom": 0, "magnetic_order": "none"}, "notes_on_the_results": {"notes": ["The remaining notes are on the crystal's structure and ground state.", "In r²SCAN, a gap as narrow as this crystal's is often half the real one, or less."]}, "run_times": {"this_property": ["Our DFT code, r²SCAN single point with Bader charges (20 atoms, 108 k-points): 34 s on 4 vCPUs (AMD EPYC)."]}}